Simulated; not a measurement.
{"reaction": "Ta(tBu)F4 → TaF4 + tBu", "what": "Loss of tBu from (tert-butyl)tetrafluorotantalum as a radical, in the gas", "ligands": {"tBu": "tert-butyl"}, "about": "Each species is calculated as one uncharged molecule in vacuum, in its lowest form found, whatever its form in a real solid, liquid or vapour. Molecules are chosen to fill series, and some have never been made.", "series": ["Loss of X from TaF4X as a radical, in the gas"], "method": {"program": "The DFT code, in Gaussian basis sets, with all electrons and scalar relativity (X2C).", "structures": "Shapes, conformers and spins were searched with the learned potential OrbMol-v2. The lowest few of each spin were then relaxed in PBE0-D3(BJ), which also gave the harmonic vibrations. That used x2c-TZVPPall on C and H, and the energies' basis on other atoms.", "energies": "Single points on those structures, each with a search for lower electronic states, in x2c-TZVPPall (quadruple zeta from K on) with added diffuse functions, and with no counterpoise correction. Open shells are unrestricted, and so is a singlet where that lowers it. Each species has the spin that is lowest in ωB97M-V, which is the main method. ωB97M(2) is a double hybrid. Its second-order term can fail badly for a partly filled d shell, above all in the first row.", "CCSD(T)": "On restricted Hartree–Fock orbitals, in x2c-TZVPPall, plus MP2's change on going to x2c-QZVPPall with added diffuse functions. Hf to Hg instead have cc-pwCVTZ-PP and cc-pwCVQZ-PP, with core potentials. The valence is correlated, with any shells just under it, and the rest is frozen. It isn't extrapolated to a complete basis.", "thermal_terms": "An ideal gas at 1 bar, of rigid rotors with PBE0-D3(BJ)'s unscaled harmonic vibrations. The entropy of modes under about 100 cm⁻¹ is damped by Grimme's formula. Only one conformer counts, so entropies and free energies of floppy molecules are rough. All the methods share these terms, and the spin–orbit shift.", "charges_and_bond_orders": "Intrinsic charges and spin populations come from the DFT code's own form of intrinsic atomic orbitals, and bond orders are Wiberg–Mayer indices in similar orbitals.", "spin_orbit_coupling": "Its shift is that of self-consistent two-component PBE0, in a triple-zeta basis with spin–orbit core potentials on heavy atoms. A light degenerate radical has its first-order lowering instead, and a free F, Cl or Br atom has its hydride's shift plus that lowering (an atom's from the DFT code's built-in PBE atom)."}, "check_against_measurements": "On 30 measured transition metals' bond enthalpies (nearly all to F, Cl or methyl, and none of them to Zr or Hf), ωB97M-V is off by a mean of 18 kJ/mol (4.8%), and passes the marks that were set beforehand. Its changes between like molecules are 23% off, and 47 of the 49 clear ones have the right sign. The other methods' mean errors are PBE0-D3(BJ) 3.7%, r²SCAN-D4 6.2%, ωB97M(2) 5.3%, CCSD(T) 3.8% on 25. CCSD(T)'s leaves out 1 case with a free Cu atom or opposed spins, withheld by a rule made after this check showed that such values can be far off.", "check_of_the_search": "Of 139 random reactions that were searched again, with 2.5 times the effort and other random starts, 0 of 263 species and 2 of 32 saddles came out over 4 kJ/mol lower. The largest fall in a barrier was 41 kJ/mol (13%). The reaction enthalpies moved by a mean of 0.1 kJ/mol (0.04%). That leaves out 1 whose repeat hadn't ended.", "products_less_reactants": {"enthalpy_at_298_K_kJ_per_mol": {"ωB97M-V": 247.6, "PBE0-D3(BJ)": 235.4, "r²SCAN-D4": 231.3, "ωB97M(2)": 261.5, "CCSD(T)": 259.8}, "agreement": "The 5 values agree on its sign. They span 30 kJ/mol, or 12% of ωB97M-V's.", "its_parts_kJ_per_mol": {"ωB97M-V electronic energy": 258.4, "spin–orbit shift": -0.4, "PBE0-D3(BJ) zero-point energy": -12.6, "heating to 298 K": 2.2}, "PBE0-D3(BJ)_entropy_at_298_K_J_per_mol_K": 191, "ωB97M-V_Gibbs_energy_at_1_bar_kJ_per_mol": {"298 K": 191, "500 K": 151, "700 K": 112}, "D3(BJ)_dispersion's_part_of_PBE0's_value_kJ_per_mol": 17.5}, "the_broken_bond_in_PBE0-D3(BJ)": {"ligand": "tBu", "distances_Å": {"Ta–C": 2.139}, "bond_order": 0.86, "relaxed_force_constant_N_per_m": 201, "ligand's_intrinsic_charge_e": -0.18, "ligand's_Bader_charge_e": -0.28, "electronic_energy_to_part_the_unrelaxed_fragments_kJ_per_mol": 327, "their_relaxation_afterwards_kJ_per_mol": {"the rest": -47, "the ligand": -34}}, "ceilings_on_the_rate": {"method": "A rough ceiling, as no path was searched: the equilibrium constant, times the rate at which the two products would rejoin if every collision of hard spheres 5 Å across did so, and at most kT/h. A barrier to rejoining, a change of spin or the need to line up makes the real rate lower, perhaps by powers of ten. It's the forward rate alone, in the high-pressure limit, so a small molecule at a reactor's pressure can be far slower, and a surface far faster. The rates aren't checked against measurements, and an error of 10 kJ/mol changes one 8-fold at 300 °C. The methods share their entropies, whose error can be tenfold too, and isn't in the spread.", "200 °C": {"log10_of_the_rate_per_s": {"ωB97M-V": -7.5, "PBE0-D3(BJ)": -6.2, "r²SCAN-D4": -5.7, "ωB97M(2)": -9.0, "CCSD(T)": -8.8}, "spread_across_methods_in_powers_of_ten": 3.3, "in_ωB97M-V": {"set_by": "the products' parting", "ΔH_kJ_per_mol": 246, "log10_of_the_prefactor_of_exp(−ΔH/RT)_per_s": 19.6}}, "300 °C": {"log10_of_the_rate_per_s": {"ωB97M-V": -2.8, "PBE0-D3(BJ)": -1.6, "r²SCAN-D4": -1.3, "ωB97M(2)": -4.0, "CCSD(T)": -3.9}, "spread_across_methods_in_powers_of_ten": 2.8, "in_ωB97M-V": {"set_by": "the products' parting", "ΔH_kJ_per_mol": 244, "log10_of_the_prefactor_of_exp(−ΔH/RT)_per_s": 19.5}}, "400 °C": {"log10_of_the_rate_per_s": {"ωB97M-V": 0.6, "PBE0-D3(BJ)": 1.5, "r²SCAN-D4": 1.8, "ωB97M(2)": -0.5, "CCSD(T)": -0.4}, "spread_across_methods_in_powers_of_ten": 2.3, "in_ωB97M-V": {"set_by": "the products' parting", "ΔH_kJ_per_mol": 243, "log10_of_the_prefactor_of_exp(−ΔH/RT)_per_s": 19.4}}}, "species": [{"species": "Ta(tBu)F4", "name": "(tert-butyl)tetrafluorotantalum", "formula": "C4H9F4Ta", "spin": "singlet", "starts_relaxed": {"by the learned potential": 24, "by DFT, until clearly higher": 1}, "in_PBE0-D3(BJ)": {"bonds_to_the_centre": [{"ligand": "tBu", "count": 1, "distances_Å": {"Ta–C": 2.139}, "bond_order": 0.86, "relaxed_force_constant_N_per_m": 201, "ligand's_intrinsic_charge_e": -0.18}, {"ligand": "F", "count": 2, "distances_Å": {"Ta–F": 1.857}, "bond_order": 0.84, "relaxed_force_constant_N_per_m": 445, "ligand's_intrinsic_charge_e": -0.46}, {"ligand": "F", "count": 2, "distances_Å": {"Ta–F": 1.88}, "bond_order": 0.79, "relaxed_force_constant_N_per_m": 424, "ligand's_intrinsic_charge_e": -0.49}], "angles_degrees": {"C–Ta–F": [91, 94, 112, 113], "F–Ta–F": [89, 135, 175]}, "centre's_charge_e": {"intrinsic": 2.06, "Bader": 2.98}, "dipole_moment_D": 2.72, "highest_filled_level_eV": -8.17, "orbital_gap_eV": 6.09, "zero_point_energy_kJ_per_mol": 340.3, "entropy_at_298_K_J_per_mol_K": 462, "strongest_harmonic_infrared_bands_[cm⁻¹,km/mol]": [[644, 236], [684, 170], [710, 72], [3025, 81], [3136, 31]], "atoms_Å": "Ta 0.000 0.000 0.000; C 2.002 1.825 -1.220; C 1.874 0.317 -0.983; C 2.958 -0.165 -0.013; C 1.981 -0.432 -2.308; H 1.966 2.396 -0.292; H 2.968 2.025 -1.697; H 1.228 2.206 -1.890; H 2.888 -1.237 0.185; H 3.940 0.016 -0.466; H 2.930 0.365 0.940; H 1.892 -1.511 -2.178; H 1.217 -0.119 -3.020; H 2.961 -0.225 -2.754; F 0.054 -1.423 1.192; F -1.290 1.229 -0.523; F 0.503 1.153 1.398; F -0.639 -1.178 -1.315"}}, {"species": "TaF4", "name": "tantalum tetrafluoride", "formula": "F4Ta", "spin": "doublet", "⟨S²⟩_in_ωB97M-V": 0.751, "starts_relaxed": {"by the learned potential": 16, "by DFT, until clearly higher": 5}, "in_PBE0-D3(BJ)": {"bonds_to_the_centre": [{"ligand": "F", "count": 4, "distances_Å": {"Ta–F": 1.857}, "bond_order": 0.85, "relaxed_force_constant_N_per_m": 473, "ligand's_intrinsic_charge_e": -0.47}], "angles_degrees": {"F–Ta–F": [97, 140]}, "centre's_charge_e": {"intrinsic": 1.87, "Bader": 2.7}, "centre's_intrinsic_spin_population": 0.96, "dipole_moment_D": 0.0, "highest_filled_level_eV": -6.6, "orbital_gap_eV": 3.92, "zero_point_energy_kJ_per_mol": 21.7, "entropy_at_298_K_J_per_mol_K": 340, "strongest_harmonic_infrared_bands_[cm⁻¹,km/mol]": [[161, 44], [672, 56], [682, 401]], "atoms_Å": "Ta 0.000 0.000 0.000; F 0.083 1.720 -0.693; F -1.391 0.309 1.191; F 1.829 -0.321 0.011; F -0.521 -1.708 -0.510"}}, {"species": "tBu", "name": "tert-butyl radical", "formula": "C4H9", "smiles": "C[C](C)C", "spin": "doublet", "⟨S²⟩_in_ωB97M-V": 0.754}], "run_times": ["search over shapes, conformers and spins, with the learned potential OrbMol-v2, 3 runs (5 to 18 atoms): 9 to 101 s each on 4 vCPUs (AMD EPYC).", "PBE0-D3(BJ) relaxations and vibrations, in the DFT code (18 atoms): 388 s on 8 vCPUs (AMD EPYC).", "single points in four functionals, with PBE0's charges and bond orders, in the DFT code (18 atoms): 235 s on 8 vCPUs (AMD EPYC).", "PBE0-D3(BJ) relaxations and vibrations, in the DFT code, 2 runs (5 to 13 atoms): 42 to 732 s each on 4 vCPUs (AMD EPYC).", "single points in four functionals, with PBE0's charges and bond orders, in the DFT code, 2 runs (5 to 13 atoms): 39 to 60 s each on 4 vCPUs (AMD EPYC).", "PBE0 single points without and with spin–orbit coupling, in the DFT code (18 atoms): 26 s on 8 vCPUs (AMD EPYC).", "CCSD(T) in a triple-zeta basis, and MP2 in a quadruple-zeta one, in the DFT code (18 atoms): 554 s on 32 vCPUs (AMD EPYC).", "PBE0 single points without and with spin–orbit coupling, in the DFT code, 2 runs (5 to 13 atoms): 18 to 26 s each on 4 vCPUs (AMD EPYC).", "CCSD(T) in a triple-zeta basis, and MP2 in a quadruple-zeta one, in the DFT code, 2 runs (5 to 13 atoms): 83 to 168 s each on 8 vCPUs (AMD EPYC).", "PBE0-D3(BJ) single points of the two unrelaxed fragments, in the DFT code (5 atoms): 14 s on 8 vCPUs (AMD EPYC)."]}